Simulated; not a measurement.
{"formula": "K3HoV2O8", "space_group": "P-3m1", "property": "relaxed structure and formation energy", "method": {"name": "r²SCAN", "program": "our DFT code", "known_error": "On compounds of trivalent lanthanides with 4f in the core in our tests, it missed measured volumes by 1.5% and five formation enthalpies by 0.1 eV per atom on average. Its competing phases and elements may have used any of our builds. Put on one zero, their energies agreed within 0.13 meV per atom in nine of ten, but about one magnetic run in fifty ended in another state."}, "notes": ["A learned potential took the relaxation's first steps, and DFT finished it. No distortion of lower symmetry was looked for, except any that an order of spins or orbitals brings, so the crystal may be unstable against one.", "The hull is built from a list of measured and predicted phases of these elements, in the same method. Most of those were relaxed by a learned potential and then loosely by DFT, which in a few left the potential's cell as it was.", "A label such as K1 counts that element's sites, in the structure's order.", "The formation energy is relative to bcc K, hcp Ho (taken without spin, though weak 5d moments would lower that metal by about 20 meV per atom in r²SCAN with 4f frozen), bcc V and O₂ molecules.", "Ho is calculated as trivalent, with its 4f electrons held in the core, so their moment and levels are left out. Its PAW file is pslibrary's, regenerated with an added f projector that was set by agreement with VASP.", "Holding 4f in the core leaves false steps in formation energy from one lanthanide to the next. In our tests against measurement, and relative to La₂O₃, the sesquioxides in plain r²SCAN are bound too weakly by 0.4 eV for each Pr, 0.25 for Nd and 0.1 for Sm, and too strongly by up to 0.1 for Tb to Er and 0.2 for Tm. Gd's and Lu's, with 4f in the valence, are 0.15 and 0.2 too weak on that scale. The steps are smaller in alloys. The energy above the hull mostly cancels these steps. A frozen 4f shell overstates the lanthanides' contraction. In our r²SCAN tests against measured cells, insulators' volumes were typically 2% too large with Pr or Nd and 1 to 2% too small with Dy to Tm, against 0.5% too large with Y, La or Lu.", "The gap in r²SCAN is usually too narrow, but the 4f levels that are left out, above all Pr's and Tb's, can really lie inside a wide gap, and make the real one narrower still."], "values": {"formation_energy_eV_per_atom": -2.812, "energy_above_hull_meV_per_atom": 0, "band_gap_eV": 3.8, "gap_is_direct": false, "least_direct_gap_eV": 3.91, "density_g_per_cm3": 3.75, "volume_Å3_per_atom": 16.18, "magnetic_order_without_4f_moments": "none", "dimensions_of_bonding": 3, "is_polar": false, "nearest_neighbours_Å": {"V–O": 1.64, "Ho–O": 2.23, "K–O": 2.55}, "neighbours": {"K1": "12 O (6 at 3.01 and 6 at 3.41 Å)", "K2": "10 O (1 at 2.55, 6 at 2.95 and 3 at 3.15 Å)", "Ho": "6 O at 2.23 Å [HoO₆ octahedron]", "V": "4 O (1 at 1.64 and 3 at 1.74 Å) [VO₄ tetrahedron]", "O1": "1 V at 1.64 Å and 4 K (1 at 2.55 and 3 at 3.41 Å)", "O2": "1 V at 1.74 Å, 1 Ho at 2.23 Å and 4 K (2 at 2.95, 1 at 3.01 and 1 at 3.15 Å)"}, "shortest_distances_of_other_pairs_Å": {"K–V": 3.32, "K–Ho": 3.67, "Ho–V": 3.93}, "lowest_mixture_of_other_formulas": [{"formula": "K4V2O7", "space_group": "C2/m", "share_of_atoms": 0.696, "formation_energy_eV_per_atom": -2.468, "structure_is_from": "the Materials Project"}, {"formula": "HoVO4", "space_group": "I4_1/amd", "share_of_atoms": 0.214, "formation_energy_eV_per_atom": -3.321, "structure_is_from": "the Materials Project"}, {"formula": "Ho2O3", "space_group": "Ia-3", "share_of_atoms": 0.089, "formation_energy_eV_per_atom": -3.946, "structure_is_from": "the Materials Project"}], "energy_above_that_mixture_meV_per_atom": -29}, "measured": ["Measured: volume 16.03 Å³/atom (293 K, diffraction)."], "structure": {"cell": {"a": 5.902, "c": 7.51}, "sites": [["K", "1a", 0, 0, 0], ["K", "2d", "1/3", "2/3", 0.3182], ["Ho", "1b", 0, 0, 0.5], ["V", "2d", "1/3", "2/3", 0.7599], ["O", "2d", "1/3", "2/3", 0.9789], ["O", "6i", 0.1746, 0.8254, 0.6779]], "relaxed_in": "r²SCAN", "before_relaxation": {"source": "a calculated one from the Open Quantum Materials Database", "space_group": "P-3m1", "cell": {"a": 5.867, "c": 7.507}, "sites": [["K", "1a", 0, 0, 0], ["K", "2d", "1/3", "2/3", 0.3199], ["Ho", "1b", 0, 0, 0.5], ["V", "2d", "1/3", "2/3", 0.7648], ["O", "2d", "1/3", "2/3", 0.9871], ["O", "6i", 0.1723, 0.8277, 0.6815]]}}, "notes_on_the_results": {"notes": ["Through its 6 O, Ho shares corners with 6 V. Through its 4 O, V shares corners with 3 Ho. That count leaves out K.", "Another structure of this formula, one built by analogy with a form of K₃NdV₂O₈, in space group P2_1/m, lies 4 meV per atom below the crystal, which counts as a tie, and has nearly the same volume.", "No moments survive from a start with parallel spins.", "The band gap is indirect, from M to Γ. The least direct gap lies at a point near k = (0.06, 0, 0.11). Here k is in the reciprocal axes of the conventional cell."]}, "run_times": {"relaxation_and_ground_state": ["The learned potential PET-OMat, first guess at the structure, which DFT may not use (14 atoms): 9 s on 4 vCPUs (AMD EPYC).", "Our DFT code, r²SCAN single point, 2 runs (14 atoms): 11 s (48 k-points, spin-polarised) and 12 s (240 k-points) on 4 vCPUs (AMD EPYC).", "Our DFT code, r²SCAN relaxation (14 atoms, 48 k-points, 7 steps): 13 s on 4 vCPUs (AMD EPYC).", "Our DFT code, r²SCAN single point with band energies, 2 runs (14 atoms, 48 k-points): 12 s (bands at 25 k-points) and 19 s (bands at 38 k-points) on 4 vCPUs.", "Together these used 5.1 vCPU-minutes."]}}